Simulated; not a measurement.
{"fragment": "H", "formula": "H", "covered_by": "Cl*, 8 in the cell, or 7.2 a nm²", "face": "Mo(321)", "about": "Part of a network of reactions for the thermal atomic layer deposition of Mo on itself. The slab was cut from the crystal at rev-vdW-DF2's lattice (a = 3.149 Å), and is 8.2 Å thick, with its lowest 45% of atoms held. It has narrow (110) terraces, between close-packed steps. In rev-vdW-DF2's tests of this slab with Cl, CO and an adatom, a finer k-mesh than the energies' moved an energy of adsorption by up to 0.02 eV (0.9%), a wider cell (where the site was the same) by 0.010 eV (0.5%), and more held layers by 0.007 eV (0.4%), where the percentages are of those energies' mean size.", "method": "Plane-wave PAW DFT in our DFT code. rev-vdW-DF2 made the structures and vibrations, from starts that learned potentials proposed, and r²SCAN+rVV10, optB88-vdW and RPBE are single points on those structures. optB88-vdW is close kin to rev-vdW-DF2, so their agreement shows little. RPBE has no dispersion, so it binds large fragments too weakly, to the slab and to each other. A star marks what is adsorbed. Energies are electronic, with no zero-point energy unless they say so. PET-MAD ran with D3 dispersion. The slab is Mo66, with its lowest 30 atoms held, in a cell of 1.11 nm² by 22.5 Å, with a dipole correction. Its k-mesh is 2×2 shifted for structures and 3×3 for energies, which are extrapolated from a Gaussian smearing of 0.2 eV. Each energy had a search for lower electronic states. rev-vdW-DF2's also tested for a magnet, and the other methods have spin only where it found one. In a bond or a structure the slab's atoms are marked (s) and the layer's (l), and z is from the slab's highest atom under the layer alone. Atoms count as bonded within 1.22 times the sum of their covalent radii plus 0.1 Å, and hollows of different stacking aren't told apart. Wavenumbers are with the slab held still, so by the reduced mass the stretch of a bond to one of its atoms is too low, by up to about half where that atom is much the lighter. The layer is held still too, so the stretch of a heavy atom's bond to one of its light atoms can be several times too low. The layer's copies are spectators, and whatever the equation names is added to them. Every structure has that same count, which stay whole on the slab but are arranged anew, and its energy is taken against the layer alone, as its own search arranged it, which needn't be the lowest way. What is added can squeeze the spectators into the rest of a small cell, which can cost more than on a wide face at this coverage. Only a metal atom that is added, bare or in a complex, may bond to spectators, and not if one of its ligands is their like. Any other bond to one counts as another species, and so as another step. Whether such a layer would form, or last at a process's temperature, isn't tested here.", "the_layer_alone_in_rev-vdW-DF2": {"copies_by_their_bonds": {"Cl to 2 Mo": 5, "Cl to 3 Mo": 3}}, "known_errors": ["Against 9 binding energies of H, O and small molecules on Ru, Rh and Ir, derived from measurements, the mean absolute error was 0.33 eV (29% of the mean size) in rev-vdW-DF2, 0.49 (43%) in r²SCAN+rVV10, 0.33 (29%) in optB88-vdW and 0.29 (25%) in RPBE. In rev-vdW-DF2, all of them were too strong. RPBE's error is mostly that of NH₃ and two alkanes, which it binds too weakly or not at all. In rev-vdW-DF2, 7 differences between them of over 0.2 eV (0.61 on average) were 25% off, and 100% had the right sign. So rev-vdW-DF2 missed our pass mark (0.2 eV and 25%, with differences under 50% off and 85% right in sign). Trends between faces are barely tested. No measured case had a halogen, a precursor or a large ligand, or was on Mo or a compound.", "That check is of clean faces. Among spectators only two values were checked, water's binding among O on Ru and CO's barrier to burning among O on Rh (with 0.44 of a layer, against the measured 0.5), and the mean absolute error was 0.18 eV (20% of the mean size) in rev-vdW-DF2, 0.33 (37%) in r²SCAN+rVV10, 0.18 (21%) in optB88-vdW and 0.27 (30%) in RPBE. These are too few for a pass.", "A lower arrangement may exist. A fragment that is no step's reactant has seldom had such a start.", "Of 161 random states and tops on covered faces, a search twice as long from another seed found one lower by over 0.1 eV for 29 (18%), by 1.12 eV at most, and only a higher one for 25. It found one for 1 of the 2 that had none.", "In 14 random cases with no spin in the narrower cells, VASP's r²SCAN+rVV10 gave the saddles' heights over their two ends within 0.008 eV of this program's on average (1.0% of their mean size), and 0.04 eV at worst."], "search": "The learned potential PET-MAD relaxed 68 starts, and then 32 changes to the lowest. Some were set aside, as it bonded to a spectator (3 starts). Another learned potential relaxed the lowest again. DFT relaxed 5 of the proposed structures.", "reaction": "0.5 H2(g) → H*", "its_energy_eV": {"covered": {"rev-vdW-DF2": -0.61, "r²SCAN+rVV10": -0.73, "optB88-vdW": -0.52, "RPBE": -0.35, "range": "0.38 eV, 69% of their mean size (0.21 eV without RPBE)", "signs": "agree"}, "clean": {"rev-vdW-DF2": -0.77, "r²SCAN+rVV10": -0.9, "optB88-vdW": -0.75, "RPBE": -0.69}}, "rise_from_the_clean_face_eV": {"rev-vdW-DF2": 0.16, "r²SCAN+rVV10": 0.17, "optB88-vdW": 0.23, "RPBE": 0.34, "range": "0.18 eV, 80% of their mean size (0.07 eV without RPBE)", "signs": "agree"}, "in_rev-vdW-DF2": {"bonded": "H to 3 Mo", "bonded_on_the_clean_face": "H to 2 Mo", "bonds_to_the_slab_Å": {"H1–Mo(s)": [1.91, 2.0, 2.0]}, "bader_charge_e": -0.41, "work_function_eV": {"the_layer_alone": 5.08, "with_it": 5.01}, "wavenumbers_cm-1": "879 908 1234", "to_the_nearest_spectators_Å": ["H1–Cl(l) 2.88", "H1–Cl(l) 2.97", "H1–Cl(l) 3.47"], "structure_Å": "H1 0.00 0.00 -0.21; Mo(s) -1.15 -0.72 -1.68; Mo(s) -0.15 1.77 -0.91; Mo(s) 1.88 0.00 -0.87; Cl(l) 1.99 -1.85 0.75; Cl(l) -2.01 1.97 0.74; Cl(l) -1.64 -2.26 1.86"}, "run_times": ["a search for a fragment's layers with the learned potential PET-MAD (84 atoms): 1,745 s on 16 vCPUs (AMD EPYC).", "anneals by molecular dynamics, and relaxations with a learned potential, and not DFT (74 atoms): 164 s on one shared H100.", "relaxations with a learned potential, and not DFT, 2 runs (74 to 75 atoms): 1 s each on one shared H100.", "rev-vdW-DF2 relaxation of a slab in our DFT code, 9 runs (74 to 75 atoms): 62 to 186 s each on 16 vCPUs (AMD EPYC, Intel Xeon).", "rev-vdW-DF2 single point on a slab in our DFT code, with a search for lower electronic states, 5 runs (74 to 75 atoms): 55 to 681 s each on 16 vCPUs (AMD EPYC, Intel Xeon).", "a search for a fragment's poses with the learned potential PET-MAD (67 atoms): 62 s on 16 vCPUs (AMD EPYC).", "a search for a fragment's poses among spectators with the learned potential PET-MAD (75 atoms): 161 s on 16 vCPUs (AMD EPYC).", "r²SCAN+rVV10 single point on a slab in our DFT code, with a search for lower electronic states, 2 runs (74 to 75 atoms): 113 to 205 s each on 16 vCPUs (AMD EPYC).", "optB88-vdW single point on a slab in our DFT code, with a search for lower electronic states, 2 runs (74 to 75 atoms): 60 to 68 s each on 16 vCPUs (AMD EPYC, Intel Xeon).", "RPBE single point on a slab in our DFT code, with a search for lower electronic states, 2 runs (74 to 75 atoms): 41 to 42 s each on 16 vCPUs (AMD EPYC).", "rev-vdW-DF2 force constants of an adsorbate by finite differences in our DFT code (75 atoms): 101 s on 16 vCPUs (AMD EPYC)."]}